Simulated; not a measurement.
{"formula": "CoFeAlO4", "space_group": "P4_122", "property": "relaxed structure and formation energy", "method": {"name": "r²SCAN+U (U = 2.3 eV on Co and 2.5 eV on Fe)", "program": "dft", "known_error": "On oxides and halides with a U in our tests, it missed measured formation enthalpies by 0.03 eV per atom and volumes by 1% on average. Its competing phases and elements may have used any of our builds. Put on one zero, their energies agreed within 0.13 meV per atom in nine of ten, but about one magnetic run in fifty ended in another state."}, "notes": ["A learned potential took the relaxation's first steps, and DFT finished it. No distortion of lower symmetry was looked for, except any that an order of spins or orbitals brings, so the crystal may be unstable against one.", "The hull is built from a list of measured and predicted phases of these elements, in the same method. Most of those were relaxed by a learned potential and then loosely by DFT, which in a few left the potential's cell as it was.", "The energies of the metals with a U, and of O₂, F₂ and Cl₂, each have a shift that is fitted to measured formation enthalpies.", "A label such as O1 counts that element's sites, in the structure's order.", "The formation energy is relative to Co's fitted energy, Fe's fitted energy, fcc Al and O₂'s fitted energy.", "Our list of phases has no other structure of this formula, so none was compared.", "In our tests on oxides, the gap in r²SCAN with a U missed measured ones by 0.5 eV on average, and was about as often too wide as too narrow.", "r²SCAN+U can choose the wrong magnetic order, or give one to a crystal that really has none."], "caution": "Some of these results are doubtful; see the notes after them.", "values": {"formation_energy_eV_per_atom": -2.206, "energy_above_hull_meV_per_atom": 11, "band_gap_eV": 1.74, "gap_is_direct": false, "least_direct_gap_eV": 2.39, "density_g_per_cm3": 4.82, "volume_Å3_per_atom": 10.13, "magnetic_order": "ferrimagnetic", "kind_of_order_is_decided_in_this_method": true, "net_moment_μB_per_formula_unit": 2.0, "dimensions_of_bonding": 3, "is_polar": false, "nearest_neighbours_Å": {"Al–O": 1.91, "Co–O": 1.97, "Fe–O": 2.02}, "neighbours": {"Co": "4 O at 1.97 Å [CoO₄ tetrahedron]", "Fe": "6 O (2 at 2.02 and 4 at 2.03 Å) [FeO₆ octahedron, angles 81 to 100°]", "Al": "6 O (2 at 1.91 and 4 at 1.92 Å) [AlO₆ octahedron, angles 82 to 97°]", "O1": "1 Al at 1.92 Å, 1 Co at 1.97 Å and 2 Fe at 2.03 Å", "O2": "2 Al at 1.91 and 1.92 Å, 1 Co at 1.97 Å and 1 Fe at 2.02 Å"}, "shortest_distances_of_other_pairs_Å": {"Al–Al": 2.88, "Fe–Al": 2.93, "Fe–Fe": 2.97, "Co–Al": 3.39, "Co–Fe": 3.4, "Co–Co": 3.58}, "lowest_mixture_of_other_formulas": [{"formula": "CoAl2O4", "space_group": "Fd-3m", "share_of_atoms": 0.5, "formation_energy_eV_per_atom": -2.834, "structure_is_from": "the Materials Project"}, {"formula": "CoFe2O4", "space_group": "Imma", "share_of_atoms": 0.5, "formation_energy_eV_per_atom": -1.6, "structure_is_from": "the Materials Project"}], "energy_above_that_mixture_meV_per_atom": 11}, "measured": ["Measured on CoFeAlO4 (spinel, Fd-3m): saturation moment per atom 0.133 μB (0 K)."], "structure": {"cell": {"a": 5.865, "c": 8.25}, "sites": [["Co", "4c", 0.2509, 0.2509, 0.375], ["Fe", "4a", 0, 0.2573, 0], ["Al", "4b", 0.5, 0.2576, 0], ["O", "8d", 0.032, 0.2622, 0.7546], ["O", "8d", 0.2622, 0.4801, 0.9812]], "relaxed_in": "r²SCAN+U (U = 2.3 eV on Co and 2.5 eV on Fe)", "before_relaxation": {"source": "a calculated one from the Open Quantum Materials Database", "space_group": "P4_122", "cell": {"a": 5.848, "c": 8.222}, "sites": [["Co", "4c", 0.2506, 0.2506, 0.375], ["Fe", "4a", 0, 0.2563, 0], ["Al", "4b", 0.5, 0.2566, 0], ["O", "8d", 0.0305, 0.2613, 0.7545], ["O", "8d", 0.2615, 0.4805, 0.9821]]}}, "notes_on_the_results": {"notes": ["Through its 4 O, Co shares corners with 6 Fe and 6 Al. Through its 6 O, Fe shares edges with 2 Fe and 4 Al, and corners with 6 Co. Through its 6 O, Al shares edges with 4 Fe and 2 Al, and corners with 6 Co.", "Occupations of the d shells' natural orbitals, out of 1 for each spin, with U = 2.3 eV on Co and 2.5 eV on Fe: Co, majority 1.00 × 2, 0.99 × 3 and minority 1.00 × 2, 0.10 × 2, 0.09; Fe, majority 1.00 × 3, 0.99 × 2 and minority 0.28 × 2, 0.08, 0.07 × 2.", "The electrons with a U may settle in several states, and this is the lowest that a search found in this cell.", "The band gap runs from the top of the valence bands at a point near k = (0, 0, 0.27) in the majority spin to the bottom of the conduction bands at Γ in the other. At their nearest, the two edges' k-points lie 0.20 Å⁻¹ apart. The least direct gap within one spin lies at Γ. Here k is in the reciprocal axes of the conventional cell."]}, "run_times": {"relaxation_and_ground_state": ["The learned potential PET-OMat, first guess at the structure, which DFT may not use (28 atoms): 15 s on 4 vCPUs (AMD EPYC).", "r²SCAN+U single point, 11 runs (28 atoms): from 22 s (36 k-points, light settings) to 65 s (36 k-points, spin-polarised) on 4 vCPUs (AMD EPYC), summing to 7.0 min.", "r²SCAN+U single point, 29 runs (spin-polarised): from 14 s (56 atoms, 16 k-points, light settings) to 48 s (28 atoms, 150 k-points) on 16 vCPUs (AMD EPYC), summing to 10 min.", "r²SCAN+U search for the lowest filling of the orbitals, 3 runs (28 atoms, 8 k-points, spin-polarised, light settings): 28 s to 9.8 min each on 4 vCPUs (AMD EPYC), summing to 12 min.", "r²SCAN+U relaxation, 3 runs (28 atoms, 36 k-points, spin-polarised): from 18 s to 33 s (both of those: 5 steps) on 16 vCPUs (AMD EPYC), summing to 83 s.", "r²SCAN+U single point with band energies, 2 runs (28 atoms, 150 k-points, spin-polarised): 32 s (bands at 14 k-points) and 52 s (bands at 66 k-points) on 16 vCPUs (AMD EPYC).", "Together these used 4.7 vCPU-hours."]}}